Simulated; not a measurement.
{"formula": "CuAuGa2Te4", "space_group": "I-42m", "property": "Bader charges", "method": {"name": "r²SCAN+rVV10, with Bader's analysis of the density", "program": "our DFT code", "known_error": "In our tests on over 100 crystals, our DFT code's and VASP's mean charges of an element differed by 0.01 e in the median, and by about 0.3 e at most, in perchlorates, where our DFT code's match a calculation with all the electrons."}, "notes": ["A Bader charge is not an oxidation state: in a salt it's usually smaller, and in an alloy it also counts how the atoms share the space.", "Our own script averages the atoms' charges, and gives any maximum of the density on a bond between two like atoms of a non-metal or metalloid to those atoms.", "Electrons between the atoms, as in an electride, count as an atom's unless the density has a maximum there.", "The values leave out spin–orbit coupling.", "The remaining notes are on the crystal's structure and ground state.", "r²SCAN+rVV10 puts Cu's and Ag's filled d levels too high, so such a compound's gap is typically 0.6 to 1.1 eV too narrow, and can close."], "structure": {"cell": {"a": 6.078, "c": 12.224}, "sites": [["Cu", "2a", 0, 0, 0], ["Au", "2b", 0, 0, 0.5], ["Ga", "4d", 0, 0.5, 0.25], ["Te", "8i", 0.2387, 0.2387, 0.1223]], "relaxed_in": "r²SCAN+rVV10", "starting_structure": "a calculated one from the Alexandria database"}, "values": {"mean_charges_e": {"Cu": 0.2, "Au": -0.29, "Ga": 0.68, "Te": -0.32}, "mean_basin_volumes_Å3": {"Cu": 16.7, "Au": 28.5, "Ga": 18.6, "Te": 35.8}}, "ground_state": {"method": "r²SCAN+rVV10", "program": "our DFT code", "energy_above_hull_meV_per_atom": 35, "magnetic_order": "none"}, "run_times": {"this_property": ["Our DFT code, r²SCAN+rVV10 single point with Bader charges (8 atoms, 392 k-points): 31 s on 4 vCPUs (AMD EPYC)."]}}